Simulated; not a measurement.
{"film": "amorphous GeSe", "guest": "Ni", "charge": "0", "method": "Plane-wave PAW DFT in our DFT code, at Γ, in fixed periodic cells with one added atom of the guest. Many starts were proposed by a learned potential, and r²SCAN found every structure here, with a cutoff of 330 eV, coarse grids and a held total spin. Energies are single points at those structures, with a free spin and the program's search for lower electronic states, in r²SCAN, r²SCAN+rVV10 and PBEsol at 570 eV, and in HSE06 and DD-PBE0 at 510 eV. (The cutoffs are smooth, and the program's warnings quote their upper ends, 10% higher.) Another method may prefer another site, spin or path than r²SCAN's. DD-PBE0 is PBE0 with 1/ε∞ of exact exchange, here 0.11. A full shell with a wide gap was tested for a magnetic state only in r²SCAN. There is no spin–orbit coupling, and no thermal or zero-point term. A cell's highest filled and lowest empty Kohn–Sham levels are given where they lie at the guest, shifted for its images, which can put them outside the gap.", "cells": "The film is modelled by 6 periodic cells, with no surface, which were chosen from 10 for a low energy and a wide gap. First a learned NEP potential quenched them from the melt at a median rate of about 0.5 K/ps under 0.3 GPa, and the learned PET-MAD-S 1.6 annealed those. r²SCAN, in an earlier build of our DFT code, then aged each by keeping whichever of over 100 local disturbances lowered it, and r²SCAN+rVV10 relaxed it to zero stress. This record uses 2 of them.", "check_against_measurements": "This film and charge haven't been checked. In the method's main check, which it missed, singly charged ions' barriers in SiO₂ and As₂Se₃ were about a quarter too low. Six looser comparisons were from 56% too low to 31% too high, and four disputed or doubtful measurements were missed by factors of 2 to 9.", "known_errors": "Cells' barriers scatter by a median 21% of their mean. A missed chain leaves a barrier too high, and a missed site too low. Searched twice as hard from another seed, 11 barriers under 2.8 eV moved by a mean of 7% (37% at worst). Higher ones are usually too high: 11 moved by a mean of 12% (39% at worst), mostly downwards. The RPA, at r²SCAN's structures, differed from 113 full shells' barriers by a mean of 4%, and VASP's r²SCAN from 14 barriers by 1%. In cells four times as large, 9 barriers at charge +1 moved by a mean of 1.4%, and 3 other saddles weren't found again. Real films have rarer and deeper traps, and other defects, than a few small cells do.", "film_alone": {"atoms_in_a_cell": {"Ge": 52, "Se": 52}, "density_g_per_cm3": 4.72, "r²SCAN_permittivity_at_Γ_as_a_median_of_three_cells": {"static": 15.19, "optical": 8.98}, "gap_at_Γ_eV": {"r²SCAN": 0.98, "r²SCAN+rVV10": 0.97, "PBEsol": 0.78, "HSE06": 1.33, "DD-PBE0": 1.3}}, "definitions": "A cell's barrier is the highest top on the lowest chain of hops found that takes the guest from its lowest site to a site at least 10 Å away, and counts from the lowest site. The search, in r²SCAN, pulled the guest from the low sites in many directions, ran elastic bands between some of them, converged the saddles that mattered, and relaxed to both sides of each. The other methods were run only at the first site and r²SCAN's one or two highest tops, so they can miss their own highest. It's that atom's own barrier, with no field and no other defect. The charge is the whole cell's, and the barrier has no correction for its images. The film's strain energy is that of its atoms as they stand, with the guest taken away, over the untouched film. Its lasting change compares the last site with the first, each emptied and relaxed. Two of the film's atoms count as bonded up to 0.33 Å over their covalent radii's sum, unless both are Si, Ge, B or P and they share two or more N, O or C neighbours. A bond is listed as broken or made only if their distance also changes by over 0.5 Å, and a metal's contacts with metals, Si or Ge aren't listed.", "this_charge's_mean_energy_over_the_stablest_at_mid-gap_eV": {"r²SCAN": 0.0, "HSE06": 0.0}, "mean_barrier_eV": {"r²SCAN": 1.33, "r²SCAN+rVV10": 1.33, "PBEsol": 1.16, "HSE06": 1.33, "DD-PBE0": 1.24}, "methods_spread_percent_of_r²SCAN's": 13, "methods_agree_on_the_cells'_order": true, "rates": {"about": "log₁₀ of the rate a second of such a move, from each method's mean barrier, with an assumed prefactor of 10¹³ a second, no field, and the film and the charge unchanged. An error of 0.2 eV is 1.5 powers of ten at 400 °C.", "100 °C": {"r²SCAN": -5.0, "r²SCAN+rVV10": -5.0, "PBEsol": -2.7, "HSE06": -5.0, "DD-PBE0": -3.7, "r²SCAN's_slowest_and_fastest_cells": [-7.5, -2.4]}, "400 °C": {"r²SCAN": 3.0, "r²SCAN+rVV10": 3.0, "PBEsol": 4.3, "HSE06": 3.0, "DD-PBE0": 3.7, "r²SCAN's_slowest_and_fastest_cells": [1.6, 4.5]}}, "by_cell": {"cell 1": {"search": "243 pulls and 15 bands met 155 sites and 22 converged saddles, in 11,381 force calls, of which the last 3,847 gained little or nothing.", "barrier_eV": {"r²SCAN": 1.52, "r²SCAN+rVV10": 1.53, "PBEsol": 1.36, "HSE06": 1.58, "DD-PBE0": 1.44}, "r²SCAN": {"lowest_site": {"film's_bonds_changed": {"broken": {"Ge–Ge": 1, "Ge–Se": 2}, "made": {"Ge–Se": 1}}, "neighbours_Å": "Ge 2.31, Se 2.31, Se 2.31, Ge 2.33, Ge 2.36", "guest's_Bader_charge_e": 0.06, "cell's_moment_μB": 0, "film's_strain_energy_eV": 1.16, "atoms_within_3.6_Å_of_the_guest_xyz": "Ge -0.93 0.62 2.01; Se 0.52 -1.84 1.29; Se -0.31 2.22 -0.57; Ge -1.59 -0.67 -1.56; Ge 1.64 -0.50 -1.62; Ge 1.98 2.80 -0.40"}, "highest_top": {"distance_from_the_lowest_site_Å": 5.1, "film's_bonds_changed_since_then": {"broken": {"Ge–Ge": 1, "Ge–Se": 2}, "made": {"Ge–Ge": 1, "Ge–Se": 2}}, "neighbours_Å": "Ge 2.20, Se 2.23, Ge 2.25, Ge 2.39", "guest's_Bader_charge_e": -0.07, "cell's_moment_μB": 0, "film's_strain_energy_eV": 1.45, "atoms_within_3.6_Å_of_the_guest_xyz": "Ge -1.82 -0.84 -0.91; Se 0.67 0.25 2.11; Ge 1.42 -0.51 -1.67; Ge -0.54 2.23 -0.67; Se 1.02 1.72 -2.47; Se -2.84 -0.92 1.43; Ge 1.70 2.39 2.08"}, "hops": [{"top_eV": 1.22, "neighbours_at_the_top_Å": "Ge 2.21, Ge 2.26, Se 2.28, Ge 2.31, Se 2.87", "next_site_eV": 0.45, "neighbours_there_Å": "Ge 2.25, Ge 2.27, Ge 2.31, Se 2.40, Se 2.43", "guest_moves_Å": 2.0, "film's_largest_move_Å": 1.1, "lesser_sites_passed": 2}, {"top_eV": 1.34, "neighbours_at_the_top_Å": "Ge 2.27, Se 2.31, Ge 2.34, Se 2.38, Ge 2.70, Ge 3.04", "next_site_eV": 1.05, "neighbours_there_Å": "Ge 2.25, Se 2.31, Se 2.32, Ge 2.40, Ge 2.42, Se 2.50", "guest_moves_Å": 2.1, "film's_largest_move_Å": 1.1, "lesser_sites_passed": 1}, {"top_eV": 1.52, "neighbours_at_the_top_Å": "Ge 2.20, Se 2.23, Ge 2.25, Ge 2.39", "next_site_eV": 0.93, "neighbours_there_Å": "Se 2.21, Ge 2.34, Se 2.35, Ge 2.41, Ge 2.42, Ge 2.90", "guest_moves_Å": 2.5, "film's_largest_move_Å": 0.7, "lesser_sites_passed": 3}, {"top_eV": 1.44, "neighbours_at_the_top_Å": "Se 2.29, Ge 2.33, Se 2.37, Ge 2.52, Ge 2.55", "next_site_eV": 1.11, "neighbours_there_Å": "Se 2.33, Se 2.35, Ge 2.38, Ge 2.40, Se 2.59", "guest_moves_Å": 2.9, "film's_largest_move_Å": 0.7, "lesser_sites_passed": 3}, {"top_eV": 1.42, "neighbours_at_the_top_Å": "Ge 2.26, Se 2.40, Se 2.44, Se 2.45, Se 2.94, Se 2.97", "next_site_eV": 0.81, "neighbours_there_Å": "Ge 2.26, Se 2.27, Se 2.38, Se 2.40, Ge 2.47", "guest_moves_Å": 2.3, "film's_largest_move_Å": 0.9, "lesser_sites_passed": 2}, {"top_eV": 1.41, "neighbours_at_the_top_Å": "Ge 2.23, Se 2.33, Ge 2.34, Se 2.45, Se 2.54, Se 3.00", "next_site_eV": 1.17, "neighbours_there_Å": "Ge 2.20, Se 2.27, Ge 2.34, Se 2.39, Se 2.56", "guest_moves_Å": 1.3, "film's_largest_move_Å": 0.9}], "film's_bonds_changed_at_the_end": {"broken": {"Ge–Se": 2}, "made": {"Ge–Ge": 1, "Ge–Se": 2}}, "lasting_change_in_the_film_eV": 0.0}}, "cell 2": {"search": "169 pulls and 10 bands met 157 sites and 24 converged saddles, in 8,854 force calls, of which the last 4,394 gained little or nothing.", "barrier_eV": {"r²SCAN": 1.14, "r²SCAN+rVV10": 1.13, "PBEsol": 0.96, "HSE06": 1.08, "DD-PBE0": 1.03}, "r²SCAN": {"lowest_site": {"film's_bonds_changed": {"broken": {"Ge–Se": 4, "Ge–Ge": 2}, "made": {"Ge–Se": 4}}, "neighbours_Å": "Ge 2.28, Ge 2.33, Ge 2.38, Se 2.43, Ge 2.44, Se 2.53", "guest's_Bader_charge_e": -0.07, "cell's_moment_μB": 0, "film's_strain_energy_eV": 1.08, "atoms_within_3.6_Å_of_the_guest_xyz": "Ge -1.11 -1.24 1.55; Ge 0.10 2.32 0.24; Ge 1.03 -2.02 -0.71; Se 1.08 0.03 -2.18; Ge 1.75 0.35 1.66; Se -2.22 0.73 -0.98"}, "highest_top": {"distance_from_the_lowest_site_Å": 3.0, "film's_bonds_changed_since_then": {"broken": {"Ge–Se": 5}, "made": {"Ge–Se": 6, "Ge–Ge": 2}}, "neighbours_Å": "Ge 2.34, Se 2.46, Se 2.48, Se 2.51, Ge 2.53, Ge 2.54, Ge 2.67, Se 2.89", "guest's_Bader_charge_e": 0.14, "cell's_moment_μB": 0, "highest_filled_level": {"over_the_film's_valence_edge_eV": 0.29, "share_on_the_guest": 0.35}, "film's_strain_energy_eV": 0.35, "atoms_within_3.6_Å_of_the_guest_xyz": "Ge -0.38 -1.48 -1.77; Se -0.67 2.34 -0.33; Se 1.66 -1.83 -0.19; Se -2.07 -1.02 1.00; Ge 2.24 0.93 0.73; Ge 0.43 0.32 2.48; Ge -1.70 0.80 -1.89; Se 2.08 0.98 -1.75; Ge -0.45 -2.09 2.48"}, "hops": [{"top_eV": 1.12, "neighbours_at_the_top_Å": "Ge 2.33, Se 2.33, Ge 2.37, Ge 2.42, Se 2.49, Se 2.55, Se 3.02", "next_site_eV": 0.91, "neighbours_there_Å": "Ge 2.30, Se 2.35, Ge 2.37, Ge 2.41, Se 2.43, Se 2.43", "guest_moves_Å": 3.0, "film's_largest_move_Å": 1.6, "lesser_sites_passed": 2}, {"top_eV": 1.14, "neighbours_at_the_top_Å": "Ge 2.34, Se 2.46, Se 2.48, Se 2.51, Ge 2.53, Ge 2.54, Ge 2.67, Se 2.89", "next_site_eV": 0.72, "neighbours_there_Å": "Ge 2.23, Ge 2.23, Se 2.29, Se 2.39, Se 2.98", "guest_moves_Å": 1.6, "film's_largest_move_Å": 0.5}, {"top_eV": 1.09, "neighbours_at_the_top_Å": "Ge 2.22, Ge 2.25, Se 2.30, Se 2.40, Se 2.83", "next_site_eV": 0.58, "neighbours_there_Å": "Ge 2.27, Se 2.32, Ge 2.35, Se 2.41, Se 2.42, Ge 2.49", "guest_moves_Å": 2.6, "film's_largest_move_Å": 0.8, "lesser_sites_passed": 2}, {"top_eV": 1.04, "neighbours_at_the_top_Å": "Ge 2.25, Se 2.27, Se 2.31, Se 2.59, Se 2.91", "next_site_eV": 0.6, "neighbours_there_Å": "Ge 2.27, Se 2.30, Ge 2.32, Se 2.35, Ge 2.42", "guest_moves_Å": 4.0, "film's_largest_move_Å": 0.7, "lesser_sites_passed": 6}, {"top_eV": 1.02, "neighbours_at_the_top_Å": "Ge 2.25, Se 2.31, Ge 2.32, Ge 2.33, Se 2.95", "next_site_eV": 0.36, "neighbours_there_Å": "Ge 2.31, Ge 2.31, Se 2.33, Ge 2.39, Se 2.43", "guest_moves_Å": 1.2, "film's_largest_move_Å": 1.0, "lesser_sites_passed": 1}, {"top_eV": 0.98, "top_is": "the highest point of a pull or a band, as no saddle converged", "neighbours_at_the_top_Å": "Se 2.25, Ge 2.27, Se 2.28, Ge 2.32", "next_site_eV": 0.82, "neighbours_there_Å": "Se 2.29, Se 2.32, Se 2.36, Ge 2.36, Ge 2.38", "guest_moves_Å": 2.1, "film's_largest_move_Å": 1.0}], "film's_bonds_changed_at_the_end": {"broken": {"Ge–Se": 7}, "made": {"Ge–Se": 7, "Ge–Ge": 2}}, "lasting_change_in_the_film_eV": -0.6}}}, "run_times": ["further relaxations at one charge, in r²SCAN at the searches' cutoff, in our DFT code, 2 runs (105 atoms): 171 to 217 s each on one H100.", "a stretch of the search for hops, in r²SCAN at the searches' cutoff, in our DFT code, 2 runs (105 atoms): 1,265 to 1,747 s each on one H100.", "single points in r²SCAN, with the search for lower states, in our DFT code, 7 runs (104 to 105 atoms): 406 to 2,916 s each on 8 vCPUs (AMD EPYC 9755, Intel Xeon 6975P-C).", "single points in r²SCAN, then r²SCAN+rVV10, then PBEsol, with the search for lower states, in our DFT code, 6 runs (105 atoms): 701 to 1,044 s each on 8 vCPUs (AMD EPYC 9755, Intel Xeon 6975P-C).", "single points in HSE06, then DD-PBE0, with the search for lower states, in our DFT code, 6 runs (105 atoms): 54 to 83 s each on one H100.", "relaxations of the film with the guest taken out, in r²SCAN at the searches' cutoff, in our DFT code, 2 runs (104 atoms): 514 to 526 s each on 4 vCPUs (AMD EPYC 9755).", "bands that could complete a lower chain, in r²SCAN at the searches' cutoff, in our DFT code (105 atoms): 59 s on one H100."]}